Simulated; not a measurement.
{"formula": "MnWO4", "space_group": "P2/c", "property": "the paramagnet's gap, local moments and mass enhancement, from its d electrons' repulsion", "method": {"name": "DFT+DMFT, starting from the crystal as relaxed in r²SCAN+U (U = 1.7 eV on Mn and 3 eV on W)", "program": "w2dynamics 1.1.5; Quantum ESPRESSO 7.5; TRIQS 4.0.2", "settings": {"double_counting": "following", "bands": "pbesol", "kelvin": 600, "anion_u": true}, "run_in": "PBEsol+DMFT at 600 K", "by_quantity": ["band gap: PBEsol+DMFT at 600 K, paramagnetic"], "in_general": "Dynamical mean-field theory solves open d shells' density–density repulsion by quantum Monte Carlo, without magnetic order, spin–orbit coupling or correlations between atoms. It starts from DFT, with a fixed U lowering anions' p levels. U is from linear response (±0.5 eV), and J 70% of the atom's. Gaps are mostly within 1 eV of measurement (Fe₂O₃'s is nearly doubled), γ within about threefold. Some Mott insulators stay metallic. This calculation starts from PBEsol's bands. In our tests its gaps on r²SCAN's and PBEsol's bands differed by up to about 0.8 eV, either way. On r²SCAN's its γ was lower in 9 of 10 metals, typically by 15%, and so further below measurement in 8. On r²SCAN's bands over a third of the high-spin oxides of Mn, Fe and Co didn't settle, and so got no values. On PBEsol's, the fluoride MnF₂'s gap is 2 to 4 eV too narrow. Quantum ESPRESSO gives the bands and U. TRIQS gives the orbitals and lattice sums, and w2dynamics the Monte Carlo, which TRIQS repeats. Our own scripts run the loop, fit the self-energy, and derive gaps, masses and γ.", "caveats": ["A broad band may give none, though it holds many states. The gap is found from a self-energy that is continued from imaginary frequencies, so gaps that differ by under about 0.4 eV may differ only by noise.", "Hund's coupling, the double counting and the use of a U on anions were chosen here to suit measured gaps, masses and heat capacities, perhaps including this crystal's."]}, "values": {"paramagnet's_state_by_DMFT_(insulator_semimetal_bad_metal_damped_metal_or_Fermi_liquid)": "insulator", "paramagnet's_gap_by_DMFT_in_eV": 2.7, "magnetic_ions'_share_of_the_states_at_the_poorer_edge_of_the_gap_by_DMFT_taken_as_0_if_there_is_no_gap_or_a_wide_band_sets_it_in_%": 1, "mass_enhancement_by_DMFT": null, "electronic_heat_capacity_coefficient_γ_by_DMFT_per_formula_unit_in_mJ/(mol_K²)": null, "paramagnet's_largest_lasting_local_moment_along_one_axis_by_DMFT_in_μB": 4.8, "largest_instantaneous_local_moment_along_one_axis_by_DMFT_in_μB": 4.83}, "structure": {"cell": {"a": 4.824, "b": 5.771, "c": 5, "beta": 91.1}, "sites": [["Mn", "2e", 0, 0.1816, 0.25], ["W", "2f", 0.5, 0.6799, 0.25], ["O", "4g", 0.2483, 0.1263, 0.6048], ["O", "4g", 0.2898, 0.3969, 0.0578]], "relaxed_in": "r²SCAN+U (U = 1.7 eV on Mn and 3 eV on W)", "starting_structure": "a measured one from the Crystallography Open Database"}, "notes_on_the_results": {"notes": ["DFT+DMFT of the paramagnet at 600 K, by w2dynamics and TRIQS on Quantum ESPRESSO's PBEsol bands without spin. The p levels are lowered by a fixed U, from linear response in other compounds: 8 eV on O. The d shells have U from linear response and J at 70% of the free atom's: 6.7 and 0.76 eV for Mn. The 5d shells of W were left as bands.", "The paramagnet is an insulator, with a gap of 2.7 eV, where the bands have none. In their nearest 0.5 eV, the main bodies of states are 56% Mn d on the filled side and 1% Mn d on the empty one.", "Mn's d shell holds 5.10 electrons with its share of the bonds (5.26 in the bands), and that number fluctuates by ±0.41. Electrons in each orbital, lowest level first (x lies along a, and z at right angles to a and b): t₂g 1.01; t₂g 1.01; t₂g (dx²−y²) 1.01; eg 1.04; eg 1.04.", "Mn's moment is 4.83 μB at any instant, as a root mean square along one axis, and 4.81 μB of that lasts rather than being screened. Its d states peak at about −2.9, −1.7 and +4.2 eV from the middle of the gap. Peaks that lie over 1 eV away are rough, and may merge. A broad band may give none, though it holds many states. The gap is found from a self-energy that is continued from imaginary frequencies, so gaps that differ by under about 0.4 eV may differ only by noise."]}, "run_times": {"this_calculation": ["Quantum ESPRESSO, DFPT@PBEsol linear-response Hubbard U with its ground state (12 atoms, 1 perturbed atom, coarse k- and q-meshes): 15 min on 16 vCPUs (AMD EPYC)."]}}